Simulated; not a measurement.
{"formula": "LiZrSe2", "space_group": "P-3m1", "property": "Raman spectrum", "method": {"name": "harmonic modes at Γ, from force constants by perturbation theory in r²SCAN", "program": "The DFT code, with our own scripts for the modes and their symmetries", "known_error": "In our tests on 8 metals, half of 23 measured Raman lines were met within 2.1%, but three were 13 to 15% off."}, "notes": ["The lines' areas aren't calculated.", "The k-points can move a metal's low modes far: in our tests a denser mesh raised one by half in one metal, and made a large imaginary one real in another.", "The remaining notes are on the crystal's structure and ground state.", "A real form can lie above another if it is made at high pressure or temperature. DFT can also misrank two forms, as r²SCAN puts rutile above anatase, and hcp Co above bcc."], "caution": "Some of these results are doubtful; see the notes after them.", "structure": {"cell": {"a": 3.744, "c": 6.665}, "sites": [["Li", "1a", 0, 0, 0], ["Zr", "1b", 0, 0, 0.5], ["Se", "2d", "1/3", "2/3", 0.2495]], "relaxed_in": "r²SCAN", "starting_structure": "a calculated one from the Materials Project"}, "values": {"lines_allowed_by_symmetry": 2, "strongest_line_cm-1": null, "strongest_line_percent_of_area": null, "strongest_line_efficiency_1e-9_per_cm_per_sr": null, "total_efficiency_1e-9_per_cm_per_sr": null, "lines": [{"frequency_cm-1": 145, "symmetry": "Eg", "kinetic_energy_and_motion": "Se 100%"}, {"frequency_cm-1": 196, "symmetry": "A1g", "kinetic_energy_and_motion": "Se 100%"}], "optical_modes_by_where_symmetry_allows_them": {"Raman": "A1g + Eg", "infrared": "2A2u + 2Eu"}}, "ground_state": {"method": "r²SCAN", "program": "dft", "energy_above_hull_meV_per_atom": 15, "magnetic_order": "none"}, "notes_on_the_results": {"notes": ["In r²SCAN the crystal has no gap, so any laser would be in resonance.", "A separate calculation of its harmonic spectrum, by frozen waves, found no imaginary mode at its own wavevectors.", "The remaining notes are on the crystal's structure and ground state.", "The crystal lies 15 meV per atom above another structure of this formula, one from Alexandria in space group P6_3/mmc."]}, "run_times": {"this_property": ["r²SCAN DFPT Γ-point phonons with their ground state (4 atoms, 3,000 k-points): 2.0 min on 16 vCPUs (AMD EPYC)."]}}